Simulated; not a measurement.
{"formula": "HfZrO4", "space_group": "Cmmm", "property": "point defect", "of": {"defect": "In on Zr's site"}, "method": {"name": "DD-RSH-CAM supercell at one k-point, with the atoms relaxed from where r²SCAN left them after a search in PBEsol, and corrected for its size, with r²SCAN's changes of energy in a larger supercell of 144 atoms", "program": "VASP 6.6.1, with our DFT code for the band gap and the permittivities, and pydefect 0.10.1 for the correction", "known_error": "Four deep acceptors' levels were 0.4 to 1.2 eV deeper than measured; those tests had no larger supercell and no relaxation in the hybrid. This method failed a later check on impurities of many sorts, though it would have passed without the cases in Ge. It missed 6 of 24 measured levels, and we allowed at most a fifth. With each missed one put at a band edge, it was off by 19% of the gap on average, and a guess of mid-gap by 28%. That leaves out 82 more, which it hadn't settled or hadn't been run for. Of the 17 in hosts other than Ge it missed 3, and was off by 14%, against that guess's 25%."}, "notes": ["Charges from +1 to −1 were calculated, in a supercell of 72 atoms whose images lie 9.7 Å apart. There, at one mean-value k-point, away from Γ, VASP relaxed 14 defect structures with PBEsol, and then, with r²SCAN, the best at each charge that the defect held. A relaxation stops, often at its first step in the second functional, once it is predicted to gain under 4 meV more in the first or 8 meV in the second, and that gain is counted. One that runs out of steps may have up to 50 meV left. The size correction (after Kumagai and Oba) uses a static permittivity of 27 to 32 by axis.", "No charge more negative than −1 was calculated, so any level at which this In takes electrons into its own s shell is missing. This In has no valence electron left to give once the defect's charge is −1, so at +1 the further holes are on the host's atoms. Only the nearest neighbours are listed, so longer bonds may be left out.", "The remaining notes are on the crystal's structure and ground state.", "The gap in r²SCAN is typically 20 to 30% too narrow, by our tests."], "caution": "Some of these results are doubtful; see the notes after them.", "values": {"host_band_gap_eV": 6.44, "stable_charges": [1, 0, -1], "further_charges_may_be_stable": true, "transition_levels": [{"charges": "+1/0", "above_valence_band_eV": 0.77, "below_conduction_band_eV": 5.68}, {"charges": "0/-1", "above_valence_band_eV": 1.41, "below_conduction_band_eV": 5.04}], "capture_of_a_carrier": {"charge_before": 0, "captures": "electron", "zero_phonon_line_eV": 5.04, "relaxation_energy_eV": 1.59, "mean_phonon_energy_meV": 47, "huang_rhys_factor": 33.7, "classical_barrier_to_nonradiative_capture_eV": 1.87, "emission_peak_if_radiative_eV": 3.45, "emission_width_at_300_K_eV": 0.76}}, "structure": {"cell": {"a": 6.856, "b": 6.871, "c": 3.238}, "sites": [["Hf", "2a", 0, 0, 0], ["Zr", "2c", 0.5, 0, 0.5], ["O", "4g", 0.3043, 0, 0], ["O", "4j", 0, 0.1935, 0.5]], "relaxed_in": "r²SCAN", "starting_structure": "a calculated one from the Materials Project"}, "ground_state": {"method": "r²SCAN", "program": "our DFT code", "energy_above_hull_meV_per_atom": 52, "magnetic_order": "none"}, "notes_on_the_results": {"notes": ["VASP then relaxed the perfect cell and three of the defect's structures in DD-RSH-CAM, on the same lattice. The perfect cell's atoms moved by up to 0.01 Å, which gained 0.03 eV, and the defect's structures were given the same moves beforehand. The valence-band top is the perfect cell's highest level, moved by r²SCAN's step from its k-point to the true top, and the gap of 6.4 eV is DD-RSH-CAM's by our DFT code. These values leave out spin–orbit coupling, which hardly changes the ground state's gap. DD-RSH-CAM's share of exact exchange falls from 100% at short range to 22% at long range, which is the inverse of the crystal's electronic permittivity, and is half way between at 0.3 Å. Where a band edge is made of d levels whose shell isn't full, DD-RSH-CAM's gap can be far too wide: by 1 to 3 eV in the monoxides from MnO to NiO (Liu et al., 2020, J. Phys.: Condens. Matter 32, 015502). In our tests it is 0.7 eV too wide in TiO₂, whose shell is empty, and in LiCoO₂, whose cobalt has no moment, it is 6.5 eV where HSE06 gives 4.2.", "With r²SCAN, VASP also relaxed the states that are stable or nearly so in a larger supercell, of 144 atoms whose images lie 13.7 Å apart, and corrected them likewise. That changed their energies by 0.00 eV at 0 and +0.02 eV at −1. DD-RSH-CAM wasn't run in that cell, and its energies at those charges are given the same changes.", "As the Fermi level rises through the gap, the defect's charge goes from +1 to 0, then −1. (+1/0) lies 0.77 eV above the valence-band top and 5.68 eV below the conduction-band bottom. (0/−1) lies 1.41 eV above the valence-band top and 5.04 eV below the conduction-band bottom.", "Counting from the valence-band top, the study from r²SCAN's energies, in HSE06's gap of 5.3 eV, has (0/−1) at 0.63 eV. That puts (0/−1) 4.67 eV below HSE06's conduction-band bottom. That study's energy at a charge of 0 isn't plain r²SCAN's, whose self-interaction tends to spread a carrier. The trapped hole's energy is taken from its orbital, as calculated in the same structure without that carrier.", "At a charge of −1, it has 6 O at 2.18 Å, where Zr had 6 O at 2.10 Å. At a charge of 0, with one unpaired electron and 83% of the atoms' spin on one O, it has 6 O at 2.12 to 2.27 Å, where Zr had 6 O at 2.10 Å. At a charge of +1, it has 6 O at 2.04 to 2.33 Å, where Zr had 6 O at 2.10 Å, and lies 0.3 Å off the site, and one O atom has moved 1.1 Å off its site, and two O have formed a bond of 1.48 Å.", "The defect's own relaxation in DD-RSH-CAM gained 0.07 eV at +1, 0.04 eV at 0 and 0.02 eV at −1. With self-interaction taken out, the study in r²SCAN traps a hole 0.63 eV from the valence-band top, at a charge of 0. Methods can differ by half an eV or more on such a carrier, even on one structure.", "At a charge of 0 the defect can capture an electron from the conduction-band bottom, which frees 5.04 eV. The atoms then move, by 3.9 amu^½ Å in mass-weighted distance, and give 1.59 eV to phonons, so the emission peaks at 3.45 eV. Of that relaxation, 0.38 eV is the correction for the cell's size, mostly for the ions' polarisation beyond it. The motion and its forces are only those within the cell. By the forces that set off that motion, the phonons' mean energy is 47 meV, and so the Huang–Rhys factor is 34. That makes the band 0.65 eV wide at half its height in the cold, and 0.76 eV at 300 K. The two states' parabolas cross 1.9 eV up, which is the classical barrier to capture without light. Any error in DD-RSH-CAM's gap passes into these energies. Stiff modes rule the phonons' mean energy, so the Huang–Rhys factor is a lower bound. This hybrid's light wasn't checked against measurement.", "No starting structure put a second hole into the first one's distortion, so a state with two may lie lower than any here, which would deepen its level or add one.", "In the study in r²SCAN, the last hole at a charge of +1 is bound hardly more deeply, if at all, than one that traps itself in the perfect crystal, which gains 0.34 eV with its self-interaction avoided. So it may belong or pass to the host, and that charge may not be stable.", "The functionals r²SCAN, HSE06 and DD-RSH-CAM agree that this defect can turn negative (an acceptor level), but not on whether it can also turn positive (a donor level): in r²SCAN it is stable at a charge of 0 and −1; in HSE06 and DD-RSH-CAM at +1, 0 and −1. A level counts here however deep it is, and needn't dope the crystal. Further charges may be stable in each. Of the levels that can be compared, (0/−1) differs most: r²SCAN, HSE06 and DD-RSH-CAM put it 12%, 7% and 22% of the way up their gaps, and differ by 15% of the gap. These results aren't independent: each hybrid starts from r²SCAN's structures and spins and tries no other charge, and r²SCAN takes HSE06's band edges.", "Across a series of dopants on Zr's site in this crystal, r²SCAN, HSE06 and DD-RSH-CAM agree on the trend of the levels that all three give as values. Among 10 dopants, 11 pairs of those levels have the same charges and lie at least 5% of the gap apart in some functional, and all three put 11 of these pairs in the same order. That leaves out any level that one of them doesn't settle, on which they may agree less. On whether a dopant can turn positive, negative, both or neither anywhere in the gap, they agree for 6 of the 8 whose stable charges all three give.", "The remaining notes are on the crystal's structure and ground state.", "Another structure of this formula, one from the Materials Project in space group I4_1md, lies 15 meV per atom below the crystal."]}, "run_times": {"this_property": ["Our DFT code, r²SCAN DFPT permittivity and Born charges with their ground state (6 atoms, 128 k-points, further k-points of its own for the field's response): 17 s on 4 vCPUs (AMD EPYC).", "Our DFT code, RPA@r²SCAN dielectric matrix at one q-point with its ground state (6 atoms, 8 k-points, 685 empty bands, 150 eV screening cutoff): 9 s on 4 vCPUs (AMD EPYC).", "Our DFT code, DD-RSH-CAM single point (6 atoms, 64 k-points): 13 s on 16 vCPUs (AMD EPYC).", "Our DFT code, r²SCAN single point (6 atoms, 128 k-points): 6 s on 4 vCPUs (AMD EPYC).", "Our DFT code, HSE06 single point (6 atoms, 64 k-points): 6 s on 16 vCPUs (AMD EPYC).", "Our DFT code, r²SCAN single point with band energies (6 atoms, 216 k-points, bands at 4 k-points): 4 s on 4 vCPUs (AMD EPYC).", "Our DFT code, r²SCAN DFPT Γ-point phonons, permittivity and Born charges with their ground state (6 atoms, 128 k-points, further k-points of its own for the field's response): 28 s on 4 vCPUs (AMD EPYC).", "pydefect, finite-size charge corrections, 25 runs: 2 to 3 s each on 4 vCPUs, summing to 60 s.", "Its runs, timed or not, include those on the perfect crystal, and the semilocal search for the defect's structures."]}}